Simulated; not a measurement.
{"formula": "Ba6PtSb2N", "space_group": "P2_1/c", "property": "orbital make-up of the electronic states", "method": {"name": "r²SCAN+rVV10, with Löwdin's projections of the states", "program": "our DFT code", "known_error": "In our tests on 61 crystals, our DFT code and VASP agreed within 0.05 eV on a centre and 1 point on a share nine times in ten, but another choice of orbitals often changes a share by 10 to 60% of itself, and typically moves a centre by 0.1 eV, or by 0.3 for an early metal's d and 0.7 for a metal's p."}, "notes": ["Our DFT code projects the states on free atoms' orbitals, made orthogonal by Löwdin's method, and our own script averages over energy, so counts and shares are approximate.", "A shell's centre is the mean energy of the middle 80% of its filled states, over all its element's atoms, and its marks are the means around their 10% and 90% points. Its count includes its share of the bonds, so a formally empty shell has one too.", "What a shell has below the lowest energy that is counted, as in the 2s bands of N, O and F, is left out, so its count can be short.", "Energies are from the Fermi level, and states are counted down to −12 eV, or −17 for Ba 5p and Sb 5s. A shell may have gaps between its marks, so its centre is a mean and needn't be a level. Weight in a distant band can pull a mark far out, and the centre too.", "Densities of states are of both spins, and are converged to about 5%, except beside narrow peaks and in dips. Those at the Fermi level are averaged over about 0.1 eV, so beside a steep edge they take in its tail.", "The rest of the states lies in shells that aren't named, such as most elements' outer s, or in no orbital, as between the atoms. Most metals' empty p shells aren't projected on, so their neighbours' counts and shares take in part of that weight.", "The empty d shell of Ba is projected on for the shares, and not for the counts.", "The d shell of Ba is wide enough to take in part of the neighbours' states, so its weight at the Fermi level can be too high.", "These states are calculated without spin–orbit coupling, which would split Ba 5p, Pt 5d and Sb 5p."], "caution": "The crystal's structure or ground state is in some doubt; see the notes after the results.", "structure": {"cell": {"a": 7.748, "b": 8.415, "c": 13.7, "beta": 124.52}, "sites": [["Ba", "4e", 0.1639, 0.1842, 0.4561], ["Ba", "4e", 0.2803, 0.7128, 0.4572], ["Ba", "4e", 0.3495, 0.0246, 0.265], ["Pt", "2a", 0, 0, 0], ["Sb", "4e", 0.2207, 0.0732, 0.7508], ["N", "2d", 0.5, 0, 0.5]], "relaxed_in": "r²SCAN+rVV10", "starting_structure": "a calculated one from the Alexandria database"}, "values": {"filled_shells": {"Ba 5p": {"electrons_per_atom": 6.0, "centre_eV": -14.38, "lower_mark_eV": -14.8, "upper_mark_eV": -13.9}, "Pt 5d": {"electrons_per_atom": 9.5, "centre_eV": -3.28, "lower_mark_eV": -3.4, "upper_mark_eV": -2.8}, "Sb 5s": {"electrons_per_atom": 1.8, "centre_eV": -9.04, "lower_mark_eV": -9.2, "upper_mark_eV": -9.0}, "Sb 5p": {"electrons_per_atom": 4.8, "centre_eV": -2.22, "lower_mark_eV": -2.8, "upper_mark_eV": -1.8}, "N 2p": {"electrons_per_atom": 4.7, "centre_eV": -2.03, "lower_mark_eV": -3.0, "upper_mark_eV": -1.7}}, "states_at_the_fermi_level_per_eV_per_atom": 0.29, "mean_states_per_eV_per_atom_in_ranges_from_the_fermi_level": {"−1.5 to 0 eV": 0.066, "−0.3 to 0 eV": 0.32, "0 to 0.3 eV": 0.55, "0 to 1.5 eV": 0.99}, "shares_at_the_fermi_level_percent": {"Ba 5d": 68, "Sb 5p": 6, "N 2p": 3, "Sb 5s": 1, "the rest": 21}, "states_at_the_fermi_level_per_eV_per_atom_of_its_element": {"Ba 5d": 0.33, "Pt 5d": 0.01, "Sb 5s": 0.015, "Sb 5p": 0.082, "N 2p": 0.092}}, "ground_state": {"method": "r²SCAN+rVV10", "program": "our DFT code", "energy_above_hull_meV_per_atom": 91, "magnetic_order": "ferromagnetic", "kind_of_order_is_decided_in_this_method": false}, "notes_on_the_results": {"notes": ["Within 1.5 eV of the Fermi level the density of states, per eV and atom and averaged over about 0.1 eV, is highest (1.27) at +0.55 eV. Unaveraged, it is under 0.002, as in a gap or a very light band, from about −1.52 to −0.47 eV.", "The remaining notes are on the crystal's structure and ground state.", "The magnetic order is undecided, since the lowest states are too close to rank with confidence. DFT often gives a metal weak moments that the real one lacks, so this one's may not be real."]}, "run_times": {"this_property": ["Our DFT code, r²SCAN+rVV10 single point with density of states, 2 runs (20 atoms, 100 k-points, 432-point k-mesh for the density of states, spin-polarised): 9.4 to 11 min each on 16 vCPUs (Intel Xeon).", "Of these, the runs added for the analysis of the shells (methods run: r²SCAN+rVV10) used 2.5 vCPU-hours.", "Of these, the runs added for the analysis of the Fermi level (methods run: r²SCAN+rVV10) used 3.0 vCPU-hours.", "A calculation may also rest on runs that weren't added for it."]}}